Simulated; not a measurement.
{"step": "HI* + O* → OH* + I*", "face": "Mo(111)", "about": "Part of a network of reactions for the thermal atomic layer deposition of Mo on itself. The slab was cut from the crystal at rev-vdW-DF2's lattice (a = 3.149 Å), and is 9.7 Å thick, with its lowest 50% of atoms held. In rev-vdW-DF2 its surface energy is 8% above that of the lowest face that was tried, (110). In rev-vdW-DF2's tests of this slab with Cl, CO and an adatom, a finer k-mesh than the energies' moved an energy of adsorption by up to 0.03 eV (1.5%), a wider cell (where the site was the same) by 0.010 eV (0.6%), and more held layers by 0.06 eV (3.7%), where the percentages are of those energies' mean size.", "method": "Plane-wave PAW DFT in our DFT code. rev-vdW-DF2 made the structures and vibrations, from starts that learned potentials proposed, and r²SCAN+rVV10, optB88-vdW and RPBE are single points on those structures. optB88-vdW is close kin to rev-vdW-DF2, so their agreement shows little, and RPBE has no dispersion, so it binds large fragments too weakly. A star marks what is adsorbed. Each fragment is alone in its cell on a clean face, where a film that grows is crowded and rough. Energies are electronic, with no zero-point energy unless they say so. The slab is Mo84, with its lowest 42 atoms held, in a cell of 1.20 nm² by 27.5 Å, with a dipole correction. Its k-mesh is 2×2 shifted for structures and 3×3 shifted for energies, which are extrapolated from a Gaussian smearing of 0.2 eV. Each energy had a search for lower electronic states. rev-vdW-DF2's also tested for a magnet, and the other methods have spin only where it found one. Wavenumbers are with the slab held still, so by the reduced mass the stretch of a bond to one of its atoms is too low, by up to about half where that atom is much the lighter. Reactants and products are each at their lowest found, and apart, from runs that aren't among those timed here. Atoms count as bonded within 1.22 times the sum of their covalent radii plus 0.1 Å, and hollows of different stacking aren't told apart.", "search": "The learned potential PET-MAD began 18 scans and 40 guesses with the bonds half made, and refined the lowest, which it also tried at 24 other places. Another learned potential climbed from 32 copies of the lowest tops. DFT tried 3 of the lowest paths, and a lower one may exist. Moves between sites and conformers are taken to be faster than the step. One calculator jumped between all these structures, which is the likely cause of any warning on its trajectory's energy.", "known_errors": ["Against 15 barriers of small molecules on Ru, Rh, Ir and NiAl, derived from measurements (three are those of functionals that match molecular beams, one of them RPBE), the mean absolute error was 0.41 eV (46% of the mean size) in rev-vdW-DF2, 0.50 (55%) in r²SCAN+rVV10, 0.35 (39%) in optB88-vdW and 0.16 (18%) in RPBE. On average rev-vdW-DF2 put the 7 from the gas 0.56 eV (77%) too low, the 5 splittings on the surface 0.29 eV (31%) too low and the 3 recombinations 0.28 eV (22%) too high. In rev-vdW-DF2, 29 differences between them of over 0.2 eV (0.87 on average) were 58% off, and 86% had the right sign. So rev-vdW-DF2 missed our pass mark (0.2 eV and 25%, with differences under 50% off and 85% right in sign). RPBE met it. Trends between faces are barely tested. No measured case had a halogen, a precursor or a large ligand, or was on Mo or a silicide.", "A random 162 steps were searched again on PET-MAD alone, about three times as hard and from another seed. In rev-vdW-DF2 its top was over 0.1 eV lower (about 14% of a typical barrier) in 24, and that much higher in 11. Only 10 of the lower ones were converged saddles that lead to the products, and those were at most 0.5 eV lower.", "As a test of the program alone, VASP made r²SCAN+rVV10 single points on the same structures for 1099 steps of smaller fragments without spin. Its barriers differed from our DFT code's by a mean 0.004 eV (0.6% of their mean size), and by at most 0.03."], "outcome": "The top is a saddle that was converged on DFT's forces, with a negative curvature along its mode. DFT relaxations from its two sides gave the structures before and after it. Those could stop at 0.05 eV/Å, so either may be a shelf and no true minimum.", "top_above_the_reactants_eV": {"r²SCAN+rVV10": 0.41, "optB88-vdW": 0.23, "RPBE": 0.03}, "reaction_energy_eV": {"rev-vdW-DF2": -1.81, "r²SCAN+rVV10": -2.03, "optB88-vdW": -1.88, "RPBE": -2.05, "range": "0.24 eV, 12% of their mean size (0.22 eV without RPBE)", "signs": "agree"}, "rates": {"about": "By transition-state theory, at kT/h over the highest in free energy of the top and the two sides, with no tunnelling, diffusion or count of equivalent paths. Where two fragments meet, a constant is per site, and is to be multiplied by both coverages. The adsorbate's atoms vibrate harmonically on a rigid slab, with imaginary modes and those under 50 cm⁻¹ raised to that, which understates the entropy of what is loosely bound.", "°C": [200, 300, 400], "forward": {"rev-vdW-DF2_zero_point_change_to_the_top_eV": -0.02, "rev-vdW-DF2_prefactor_over_the_top_at_300_°C_per_s": "5.0e+12", "log10_rate_constant_per_s": {"rev-vdW-DF2": [9.3, 10.0, 10.4], "r²SCAN+rVV10": [8.4, 9.2, 9.7], "optB88-vdW": [10.4, 10.8, 11.1], "RPBE": [12.5, 12.6, 12.6], "range": [4.1, 3.4, 2.9], "range_without_RPBE": [2.0, 1.6, 1.4]}}, "backward": {"rev-vdW-DF2_zero_point_change_to_the_top_eV": -0.16, "rev-vdW-DF2_prefactor_over_the_top_at_300_°C_per_s": "3.5e+12", "log10_rate_constant_per_s": {"rev-vdW-DF2": [-8.5, -4.8, -2.2], "r²SCAN+rVV10": [-11.8, -7.5, -4.5], "optB88-vdW": [-8.3, -4.6, -2.0], "RPBE": [-8.0, -4.4, -1.8], "range": [3.8, 3.1, 2.7], "range_without_RPBE": [3.5, 2.9, 2.5]}}}, "in_rev-vdW-DF2": {"apart": {"HI*": "I to 3 Mo", "O*": "O to 4 Mo", "I*": "I to 3 Mo", "OH*": "O to 2 Mo"}, "along_the_path": {"before": {"eV_against_the_top_on_the_structures_mesh": -0.01, "parting_I1–H2_Å": 1.72, "forming_H2–O3_Å": 3.63, "bonded": "I to 2 Mo; O to 2 Mo"}, "top": {"eV_against_the_top_on_the_structures_mesh": 0.0, "parting_I1–H2_Å": 1.73, "forming_H2–O3_Å": 3.38, "bonded": "I to 2 Mo; O to 2 Mo"}, "after": {"eV_against_the_top_on_the_structures_mesh": -2.19, "parting_I1–H2_Å": 3.07, "forming_H2–O3_Å": 0.98, "bonded": "I to 3 Mo; O to 2 Mo"}}, "at_the_top": {"bonds_to_the_slab_Å": {"I1–Mo(s)": [2.92, 3.26], "O3–Mo(s)": [1.94, 1.98]}, "own_bonds_Å": {"I1–H2": 1.73}, "bader_charge_e": -1.16, "bader_charges_e": {"I1": -0.03, "H2": -0.1, "O3": -1.03}, "work_function_eV": {"clean": 4.27, "with_it": 4.22}, "d_band_centre_of_the_bonded_atoms_when_clean_eV": -0.15, "largest_move_of_a_slab_atom_Å": 0.13, "wavenumbers_cm-1": "21i 27 77 142 163 316 354 556 1545", "structure_Å": "I1 0.00 0.00 2.32; H2 0.92 -0.72 3.60; O3 3.04 -1.65 1.14; Mo(s) -0.96 0.56 -0.74; Mo(s) -0.18 -1.86 0.08; Mo(s) 2.39 -2.34 -0.59; Mo(s) 4.10 -0.41 0.10"}}, "run_times": ["a search for a fragment's poses with the learned potential PET-MAD (86 atoms): 112 s on 16 vCPUs (AMD EPYC).", "a search for a step's saddles with the learned potential PET-MAD (87 atoms): 1,654 s on 16 vCPUs (AMD EPYC).", "rev-vdW-DF2 search for a saddle and its ends in our DFT code, with the learned potential PET-MAD choosing the steps, 2 runs (87 atoms): 717 to 1,232 s each on 16 vCPUs (AMD EPYC, Intel Xeon).", "rev-vdW-DF2 relaxation of a slab in our DFT code (84 atoms): 71 s on 16 vCPUs (Intel Xeon).", "rev-vdW-DF2 single point on a slab in our DFT code, with a search for lower electronic states, 3 runs (84 to 87 atoms): 73 to 617 s each on 16 vCPUs (AMD EPYC, Intel Xeon).", "r²SCAN+rVV10 single point on a slab in our DFT code, with a search for lower electronic states, 2 runs (84 to 87 atoms): 219 to 220 s each on 16 vCPUs (AMD EPYC).", "optB88-vdW single point on a slab in our DFT code, with a search for lower electronic states, 2 runs (84 to 87 atoms): 70 to 170 s each on 16 vCPUs (AMD EPYC).", "RPBE single point on a slab in our DFT code, with a search for lower electronic states, 2 runs (84 to 87 atoms): 78 to 80 s each on 16 vCPUs (AMD EPYC).", "searches for saddles and their ends with a learned potential, and not DFT (87 atoms): 27 s on one shared H100.", "rev-vdW-DF2 force constants of an adsorbate by finite differences in our DFT code (87 atoms): 544 s on 16 vCPUs (AMD EPYC)."]}